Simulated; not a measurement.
{"formula": "K2CaCeTe4", "space_group": "P2/m", "property": "refractive index and optical absorption", "method": {"name": "r²SCAN+rVV10 by independent particles, moved to HSE06's gap, without excitons, local fields, phonons or spin–orbit coupling", "program": "dft", "known_error": "In our tests on 54 crystals with direct gaps over 1.2 eV, it missed the refractive index measured below the gap by 3% on average, while Abbe numbers were about a quarter too high, and absorption near the edge was often only half the measured."}, "notes": ["The onsets share the error of HSE06's gap. In our three tests on gaps that end in an empty f level, HSE06 without spin–orbit coupling lay 0 to 1.1 eV above the measured optical gap.", "The remaining notes are on the crystal's structure and ground state.", "r²SCAN leaves the 4f electron of trivalent Ce at the Fermi level, which can make an insulator a metal. A partly filled 4f shell has several states in r²SCAN, and a calculation can end in one that is up to 0.1 eV per atom above the lowest.", "Without spin–orbit coupling, a narrow gap in r²SCAN+rVV10 of a compound of Sb, Te, Hg or Tl can be too wide as well as too narrow.", "With spin–orbit coupling a gap in r²SCAN+rVV10 is usually too narrow, so it needn't be nearer the real one than the gap without."], "caution": "Some of these results are doubtful; see the notes after them.", "values": {"refractive_index_at_long_wavelengths": 2.52, "electronic_permittivity": 6.36, "refractive_index_at_589_nm": 3.41, "refractive_index_at_589_nm_by_polarisation": {"at 29° from c": 2.81, "along b": 3.49, "at 11° from a": 3.86}, "birefringence_at_long_wavelengths": 0.282, "birefringence_at_589_nm": 1.052, "abbe_number": null, "onset_of_direct_absorption_at_1_per_μm_eV": 1.69, "onset_above_band_gap_eV": 0.49, "onset_of_direct_absorption_at_10_per_μm_eV": 2.02, "direct_absorption_at_589_nm_per_μm": 13, "efficiency_of_an_ideal_solar_cell_0.5_μm_thick_by_direct_absorption_percent": 19.4}, "structure": {"cell": {"a": 7.84, "b": 4.589, "c": 8.47, "beta": 108.08}, "sites": [["K", "1a", 0, 0, 0], ["K", "1e", 0.5, 0.5, 0], ["Ca", "1f", 0, 0.5, 0.5], ["Ce", "1g", 0.5, 0, 0.5], ["Te", "2m", 0.2482, 0, 0.7129], ["Te", "2n", 0.2701, 0.5, 0.2875]], "relaxed_in": "r²SCAN+rVV10", "starting_structure": "a calculated one from the Alexandria database"}, "ground_state": {"method": "r²SCAN+rVV10", "program": "dft", "energy_above_hull_meV_per_atom": 34, "magnetic_order": "none"}, "notes_on_the_results": {"notes": ["Every transition is moved up by 0.86 eV, which makes the least direct gap 1.49 eV, as in HSE06. The band gap in HSE06 is 1.20 eV, and without phonons nothing is absorbed between the two.", "The transition across r²SCAN+rVV10's least direct gap, at Γ, is forbidden or nearly so: its Kane energy 2|p|²/m is under 0.01 eV. The first transition at that point whose mean Kane energy is 1 eV or more lies 2.14 eV higher.", "Some polarisation reaches 1 per μm at 1.68 eV, and at 1.87 eV all of them do, a spread of 0.20 eV. The first polarisation lies along b and the last at 31° from c, 90° apart.", "Up to 8 eV, the mean ε₂, smoothed by 0.1 eV, has peaks of 6.1 at 2.2 eV, 6.0 at 4.2 eV and 8.4 at 6.4 eV.", "Light of 589 nm lies above the direct gap, so the index there is the real part of a complex one, which we haven't tested and which can change fast with the wavelength. The mean index doesn't rise from 656 nm to 486, where it is 3.13 and 2.42, so it has no Abbe number.", "Sunlight (AM1.5G) offers 39.8 mA/cm² above the band gap of 1.20 eV, of which a film 500 nm thick on a mirror, with no reflection at its front, absorbs 23.5 by direct transitions. With only the radiative loss of a perfect absorber with that gap, a film's efficiency would be 19.4%. That is as uncertain as the absorption near the edge.", "The shift exceeds the gap that it corrects, so the strength of the absorption near the edge is uncertain. If p, d or f levels of Te form a band edge, spin–orbit coupling mixes them, which can brighten a weak or forbidden transition, though not one that parity forbids, and can shrink the spread between polarisations. r²SCAN+rVV10 misplaces the f levels of Ce, so the transitions from or to them are unreliable.", "Spin–orbit coupling, which is left out, narrows the least direct gap by 0.25 eV, and may move the onsets by as much.", "The remaining notes are on the crystal's structure and ground state.", "Its Ce comes out tetravalent, with no moment, which is doubtful in a compound without N, O, F or Cl: in our tests Ce was trivalent in all 30 such compounds that had a gap and a measured structure, though most of their formulas ask for that. So the real crystal, if it exists, may have moments on Ce, and then a narrower gap or none, whatever the method's usual error."]}, "run_times": {"this_property": ["HSE06 single point with band energies (8 atoms, 54 k-points, bands at 8 k-points): 3.3 min on 16 vCPUs (Intel Xeon).", "r²SCAN+rVV10 single point with independent-particle optics (8 atoms, 120 k-points, 60-point k-mesh for the optics, 119 bands, k·p interpolation between the k-points): 93 s on 4 vCPUs (Intel Xeon).", "r²SCAN+rVV10 single point with independent-particle optics (8 atoms, 120 k-points, 1 k-point for the optics, 32 empty bands): 64 s on 4 vCPUs (Intel Xeon).", "Together these used 63 vCPU-minutes."]}}